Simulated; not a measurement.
{"formula": "K2NiPd2O6", "space_group": "C2/m", "property": "magnetic ground state among collinear orders", "method": {"name": "r²SCAN+U (U = 2.4 eV on Ni)", "program": "dft", "known_error": "On oxides and halides with a U in our tests, it told rightly whether a magnet has a net moment or is an antiferromagnet in 158 of 184, missed measured ordered moments by 0.3 μB on average, and gave an order to 10 of 11 that really have none. Its competing phases and elements may have used any of our builds. Put on one zero, their energies agreed within 0.13 meV per atom in nine of ten, but about one magnetic run in fifty ended in another state."}, "notes": ["The moments are spins alone, and a site's is that within a sphere whose radius is about 0.4 of its atom's shortest bond.", "A label such as O1 counts that element's sites, in the structure's order.", "In our tests on oxides of divalent Mn or Ni, the gap in r²SCAN with a U was mostly too narrow, by up to 1.8 eV."], "caution": "Some of these results are doubtful; see the notes after them.", "structure": {"cell": {"a": 5.293, "b": 9.204, "c": 6.286, "beta": 105.52}, "sites": [["K", "4g", 0, 0.1638, 0], ["Ni", "2c", 0, 0, 0.5], ["Pd", "4h", 0, 0.334, 0.5], ["O", "4i", 0.2874, 0, 0.3305], ["O", "8j", 0.2238, 0.1711, 0.6684]], "relaxed_in": "r²SCAN+U (U = 2.4 eV on Ni)", "starting_structure": "a guess, made by putting other elements into another crystal's structure, and relaxing or resizing it with learned potentials"}, "values": {"magnetic_order": "antiferromagnetic", "kind_of_order_is_decided_in_this_method": true, "net_moment_μB_per_formula_unit": 0.0, "site_moments_μB": {"Ni": [1.69, -1.69], "O1": [0.05, -0.05], "O2": [0.05, -0.05]}, "list_of_orders": [{"order": "the ground state's order (spins opposed in all of the Ni–Ni pairs at 5.29 Å, half at 5.31 Å and none at 6.29 Å)", "energy_meV_per_magnetic_atom": -0.9}, {"order": "spins opposed in all of the Ni–Ni pairs at 5.29 Å, half at 5.31 Å and all at 6.29 Å", "energy_meV_per_magnetic_atom": -0.8}, {"order": "spins opposed in none of the Ni–Ni pairs at 5.29 Å, all at 5.31 Å and all at 6.29 Å", "energy_meV_per_magnetic_atom": -0.8}, {"order": "spins opposed in none of the Ni–Ni pairs at 5.29 Å, all at 5.31 Å and none at 6.29 Å", "energy_meV_per_magnetic_atom": -0.7}, {"order": "parallel spins", "energy_meV_per_magnetic_atom": 0}]}, "ground_state": {"method": "r²SCAN+U", "program": "dft", "energy_above_hull_meV_per_atom": 0}, "notes_on_the_results": {"notes": ["By their coarse meshes of k-points, the list's energies can be several meV off.", "The lowest orders that were compared lie within 1 meV per magnetic atom of each other, so in this method the crystal would order only below about 10 K, if at all, unless other pairs of spins couple more strongly.", "Spins are opposed in all of the Ni–Ni pairs at 5.29 Å and in half at 5.31 Å. The spins form alternating (110) layers, 4.5 Å apart.", "This is the lowest state found from seven collinear starts. The list's distances and energies, per Ni, are from rougher runs with fewer k-points, on the structure relaxed from parallel spins. With the full k-points, and relaxed only where that promised a gain, this state lies 0.8 meV per Ni below parallel spins. Relaxing this order promised next to no gain, so its structure is the one to which the parallel start relaxed. The list leaves out further states, from 0.0 up."]}}